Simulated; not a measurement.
{"series": "added HBr, on bare Si(111), with adatoms and rest atoms (2×2)", "what_changes": "the coverage", "about": "These values are gathered from the members' own records, and the series may have further members that aren't given here. A pair of members is compared in the methods that have both. The methods disagree on it if two put it in opposite orders, each by more than any stated margin, and it's otherwise too close to tell if one is within that margin. Signs are counted likewise. A percentage is null where the mean size is within the margin. Agreement between methods doesn't show that they're right.", "quantities": [{"quantity": "the mean energy of HBr(g) → HBr(surface, split or whole), in eV", "methods_and_checks": ["r²SCAN+rVV10, on the lowest structures that a search on learned potentials and DFT's relaxations found. A mean or a change counts from the starting surface. RPBE, rev-vdW-DF2 and HSE06 are single points on the r²SCAN+rVV10 structures and lattice, and of those only rev-vdW-DF2 has dispersion. The cell keeps the untreated lattice, so a modified layer can be strained. Energies have no zero-point, thermal or spin–orbit terms, and none is a barrier. Against measurements, r²SCAN+rVV10 overbound atoms on metals by a mean 12% of their bonds (28% for halogens), where RPBE erred by 5%, and its shifts of levels were off by 38%. Both missed our marks. No binding energy was checked on a semiconductor."], "members": [{"member": "0.7 per nm², or 1/12 for each (1×1) cell of the unreconstructed face", "note": "Back bonds broken in the cell: 6. Added atoms that lie beneath a neighbour: 0. Atoms other than H, N, O, S and halogens that lie over 1.2 Å from the starting places that they best match: 2 Si (up to 3.8 Å). Still whole: 0 of the 1 HBr. New bonds among the surface's own atoms: 6 Si–Si.", "r²SCAN+rVV10": -3.16, "RPBE": -2.48, "rev-vdW-DF2": -2.8, "HSE06": -3.04}, {"member": "2.0 per nm², or 1/4 for each (1×1) cell of the unreconstructed face", "note": "Back bonds broken in the cell: 6. Added atoms that lie beneath a neighbour: 0. Atoms other than H, N, O, S and halogens that lie over 1.2 Å from the starting places that they best match: 2 Si (up to 3.8 Å). Still whole: 0 of the 3 HBr. New bonds among the surface's own atoms: 4 Si–Si.", "r²SCAN+rVV10": -2.97, "RPBE": -2.51, "rev-vdW-DF2": -2.7, "HSE06": -2.97}, {"member": "3.9 per nm², or 1/2 for each (1×1) cell of the unreconstructed face", "note": "Back bonds broken in the cell: 9. Added atoms that lie beneath a neighbour: 0. Atoms other than H, N, O, S and halogens that lie over 1.2 Å from the starting places that they best match: 3 Si (up to 3.4 Å). Still whole: 0 of the 6 HBr. New bonds among the surface's own atoms: 3 Si–Si.", "r²SCAN+rVV10": -2.81, "RPBE": -2.16, "rev-vdW-DF2": -2.59, "HSE06": -2.64}, {"member": "5.9 per nm², or 3/4 for each (1×1) cell of the unreconstructed face", "note": "Back bonds broken in the cell: 9. Added atoms that lie beneath a neighbour: 0. Atoms other than H, N, O, S and halogens that lie over 1.2 Å from the starting places that they best match: 3 Si (up to 2.6 Å). Still whole: 0 of the 9 HBr.", "r²SCAN+rVV10": -2.32, "RPBE": -1.68, "rev-vdW-DF2": -2.13, "HSE06": -2.11}, {"member": "7.8 per nm², or 1 for each (1×1) cell of the unreconstructed face", "note": "Back bonds broken in the cell: 12. Added atoms that lie beneath a neighbour: 0. Atoms other than H, N, O, S and halogens that lie over 1.2 Å from the starting places that they best match: 4 Si (up to 5.3 Å; 2 lifted by over 1.5 Å, and at most 3.6). Still whole: 0 of the 12 HBr.", "r²SCAN+rVV10": -1.85, "RPBE": -1.23, "rev-vdW-DF2": -1.69, "HSE06": -1.62}], "agreement": {"margin": 0.03, "all methods": {"on_each_member's_sign": {"agree": 5, "disagree": 0}, "on_each_pair's_order": {"agree": 9, "disagree": 0, "too_close_to_tell": 1}}, "RPBE against r²SCAN+rVV10": {"on_each_member's_sign": {"agree": 5, "disagree": 0}, "on_each_pair's_order": {"agree": 9, "disagree": 0, "too_close_to_tell": 1}, "mean_difference": 0.61, "mean_absolute_difference_as_percent_of_the_mean_size": 23.3, "mean_absolute_difference_in_changes_between_members_as_percent_of_their_mean_size": 14.4}, "rev-vdW-DF2 against r²SCAN+rVV10": {"on_each_member's_sign": {"agree": 5, "disagree": 0}, "on_each_pair's_order": {"agree": 10, "disagree": 0}, "mean_difference": 0.24, "mean_absolute_difference_as_percent_of_the_mean_size": 9.2, "mean_absolute_difference_in_changes_between_members_as_percent_of_their_mean_size": 14.7}, "HSE06 against r²SCAN+rVV10": {"on_each_member's_sign": {"agree": 5, "disagree": 0}, "on_each_pair's_order": {"agree": 10, "disagree": 0}, "mean_difference": 0.146, "mean_absolute_difference_as_percent_of_the_mean_size": 5.6, "mean_absolute_difference_in_changes_between_members_as_percent_of_their_mean_size": 16.8}}}, {"quantity": "the rise of the vacuum level over the slab's inside, in eV", "methods_and_checks": ["r²SCAN+rVV10, on the lowest structures that a search on learned potentials and DFT's relaxations found. A mean or a change counts from the starting surface. RPBE, rev-vdW-DF2 and HSE06 are single points on the r²SCAN+rVV10 structures and lattice, and of those only rev-vdW-DF2 has dispersion. The cell keeps the untreated lattice, so a modified layer can be strained. Energies have no zero-point, thermal or spin–orbit terms, and none is a barrier. Against measurements, r²SCAN+rVV10 overbound atoms on metals by a mean 12% of their bonds (28% for halogens), where RPBE erred by 5%, and its shifts of levels were off by 38%. Both missed our marks. No binding energy was checked on a semiconductor. A rebuilt layer's shift of levels depends on the structure that its search ended in, which all the methods share. In 76 such layers a second search moved it by a mean 22% (0.24 eV) in r²SCAN+rVV10, and by up to 2 eV, with a change of sign. It moved 78 plain overlayers' shifts by a mean 4%, and seven of those by 0.05 to 0.5 eV."], "members": [{"member": "0.7 per nm², or 1/12 for each (1×1) cell of the unreconstructed face", "r²SCAN+rVV10": 0.05, "RPBE": 0.06, "rev-vdW-DF2": 0.06, "HSE06": 0.08}, {"member": "2.0 per nm², or 1/4 for each (1×1) cell of the unreconstructed face", "r²SCAN+rVV10": 0.21, "RPBE": 0.25, "rev-vdW-DF2": 0.26, "HSE06": 0.31}, {"member": "3.9 per nm², or 1/2 for each (1×1) cell of the unreconstructed face", "r²SCAN+rVV10": 0.3, "RPBE": 0.31, "rev-vdW-DF2": 0.33, "HSE06": 0.41}, {"member": "5.9 per nm², or 3/4 for each (1×1) cell of the unreconstructed face", "r²SCAN+rVV10": 0.43, "RPBE": 0.43, "rev-vdW-DF2": 0.45, "HSE06": 0.55}, {"member": "7.8 per nm², or 1 for each (1×1) cell of the unreconstructed face", "r²SCAN+rVV10": 0.54, "RPBE": 0.53, "rev-vdW-DF2": 0.56, "HSE06": 0.67}], "agreement": {"margin": 0.03, "all methods": {"on_each_member's_sign": {"agree": 5, "disagree": 0}, "on_each_pair's_order": {"agree": 10, "disagree": 0}}, "RPBE against r²SCAN+rVV10": {"on_each_member's_sign": {"agree": 5, "disagree": 0}, "on_each_pair's_order": {"agree": 10, "disagree": 0}, "mean_difference": 0.01, "mean_absolute_difference_as_percent_of_the_mean_size": 4.6, "mean_absolute_difference_in_changes_between_members_as_percent_of_their_mean_size": 9.2}, "rev-vdW-DF2 against r²SCAN+rVV10": {"on_each_member's_sign": {"agree": 5, "disagree": 0}, "on_each_pair's_order": {"agree": 10, "disagree": 0}, "mean_difference": 0.026, "mean_absolute_difference_as_percent_of_the_mean_size": 8.5, "mean_absolute_difference_in_changes_between_members_as_percent_of_their_mean_size": 7.5}, "HSE06 against r²SCAN+rVV10": {"on_each_member's_sign": {"agree": 5, "disagree": 0}, "on_each_pair's_order": {"agree": 10, "disagree": 0}, "mean_difference": 0.098, "mean_absolute_difference_as_percent_of_the_mean_size": 32.0, "mean_absolute_difference_in_changes_between_members_as_percent_of_their_mean_size": 18.3}}}, {"quantity": "the energy to take off SiBr(g), in eV", "methods_and_checks": ["r²SCAN+rVV10. Each value is one local removal from the lowest structure that a search found, with ligands from within 5 Å. What stays behind was only relaxed, so a value is an upper bound, and can jump by several eV between members with the atom that was within reach and how well its hole heals. All the methods share those structures, so their agreement doesn't make such a jump a trend in etching. None has been checked against a measurement. RPBE, rev-vdW-DF2 and HSE06 are single points on the r²SCAN+rVV10 structures and lattice, and of those only rev-vdW-DF2 has dispersion. The cell keeps the untreated lattice, so a modified layer can be strained. Energies have no zero-point, thermal or spin–orbit terms, and none is a barrier."], "members": [{"member": "0.7 per nm², or 1/12 for each (1×1) cell of the unreconstructed face", "note": "Bonds cut: 4 Si–Si and 1 Si–Br. It had none of its 1 ligand, and took 1 from other atoms.", "r²SCAN+rVV10": 4.89, "RPBE": 4.44, "rev-vdW-DF2": 5.06, "HSE06": 4.62}, {"member": "2.0 per nm², or 1/4 for each (1×1) cell of the unreconstructed face", "note": "Bonds cut: 3 Si–Si. It had 1 of its 1 ligand already.", "r²SCAN+rVV10": 4.66, "RPBE": 4.22, "rev-vdW-DF2": 4.62, "HSE06": 4.53}], "agreement": {"margin": 0.03, "all methods": {"on_each_member's_sign": {"agree": 2, "disagree": 0}, "on_each_pair's_order": {"agree": 1, "disagree": 0}}, "RPBE against r²SCAN+rVV10": {"on_each_member's_sign": {"agree": 2, "disagree": 0}, "on_each_pair's_order": {"agree": 1, "disagree": 0}, "mean_difference": -0.445, "mean_absolute_difference_as_percent_of_the_mean_size": 9.3, "mean_absolute_difference_in_changes_between_members_as_percent_of_their_mean_size": 4.3}, "rev-vdW-DF2 against r²SCAN+rVV10": {"on_each_member's_sign": {"agree": 2, "disagree": 0}, "on_each_pair's_order": {"agree": 1, "disagree": 0}, "mean_difference": 0.065, "mean_absolute_difference_as_percent_of_the_mean_size": 2.2, "mean_absolute_difference_in_changes_between_members_as_percent_of_their_mean_size": 91.3}, "HSE06 against r²SCAN+rVV10": {"on_each_member's_sign": {"agree": 2, "disagree": 0}, "on_each_pair's_order": {"agree": 1, "disagree": 0}, "mean_difference": -0.2, "mean_absolute_difference_as_percent_of_the_mean_size": 4.2, "mean_absolute_difference_in_changes_between_members_as_percent_of_their_mean_size": 60.9}}}, {"quantity": "the energy to take off SiBr₂(g), in eV", "methods_and_checks": ["r²SCAN+rVV10. Each value is one local removal from the lowest structure that a search found, with ligands from within 5 Å. What stays behind was only relaxed, so a value is an upper bound, and can jump by several eV between members with the atom that was within reach and how well its hole heals. All the methods share those structures, so their agreement doesn't make such a jump a trend in etching. None has been checked against a measurement. RPBE, rev-vdW-DF2 and HSE06 are single points on the r²SCAN+rVV10 structures and lattice, and of those only rev-vdW-DF2 has dispersion. The cell keeps the untreated lattice, so a modified layer can be strained. Energies have no zero-point, thermal or spin–orbit terms, and none is a barrier."], "members": [{"member": "3.9 per nm², or 1/2 for each (1×1) cell of the unreconstructed face", "note": "Bonds cut: 2 Si–Si, 1 Si–H and 1 Si–Br. It had 1 of its 2 ligands, and took 1 from other atoms.", "r²SCAN+rVV10": 4.14, "RPBE": 2.96, "rev-vdW-DF2": 3.92, "HSE06": 3.66}, {"member": "5.9 per nm², or 3/4 for each (1×1) cell of the unreconstructed face", "note": "Bonds cut: 1 Si–Si and 1 Si–H. It had 2 of its 2 ligands already.", "r²SCAN+rVV10": 1.98, "RPBE": 0.7, "rev-vdW-DF2": 1.68, "HSE06": 1.34}, {"member": "7.8 per nm², or 1 for each (1×1) cell of the unreconstructed face", "note": "Bonds cut: 1 Si–Si and 1 Si–H. It had 2 of its 2 ligands already.", "r²SCAN+rVV10": 1.59, "RPBE": -0.03, "rev-vdW-DF2": 1.26, "HSE06": 0.79}], "agreement": {"margin": 0.03, "all methods": {"on_each_member's_sign": {"agree": 2, "disagree": 0, "too_close_to_tell": 1}, "on_each_pair's_order": {"agree": 3, "disagree": 0}}, "RPBE against r²SCAN+rVV10": {"on_each_member's_sign": {"agree": 2, "disagree": 0, "too_close_to_tell": 1}, "on_each_pair's_order": {"agree": 3, "disagree": 0}, "mean_difference": -1.36, "mean_absolute_difference_as_percent_of_the_mean_size": 52.9, "mean_absolute_difference_in_changes_between_members_as_percent_of_their_mean_size": 17.3}, "rev-vdW-DF2 against r²SCAN+rVV10": {"on_each_member's_sign": {"agree": 3, "disagree": 0}, "on_each_pair's_order": {"agree": 3, "disagree": 0}, "mean_difference": -0.283, "mean_absolute_difference_as_percent_of_the_mean_size": 11.0, "mean_absolute_difference_in_changes_between_members_as_percent_of_their_mean_size": 4.3}, "HSE06 against r²SCAN+rVV10": {"on_each_member's_sign": {"agree": 3, "disagree": 0}, "on_each_pair's_order": {"agree": 3, "disagree": 0}, "mean_difference": -0.64, "mean_absolute_difference_as_percent_of_the_mean_size": 24.9, "mean_absolute_difference_in_changes_between_members_as_percent_of_their_mean_size": 12.5}}}, {"quantity": "the energy to take off SiBr₄(g), in eV", "methods_and_checks": ["r²SCAN+rVV10. Each value is one local removal from the lowest structure that a search found, with ligands from within 5 Å. What stays behind was only relaxed, so a value is an upper bound, and can jump by several eV between members with the atom that was within reach and how well its hole heals. All the methods share those structures, so their agreement doesn't make such a jump a trend in etching. None has been checked against a measurement. RPBE, rev-vdW-DF2 and HSE06 are single points on the r²SCAN+rVV10 structures and lattice, and of those only rev-vdW-DF2 has dispersion. The cell keeps the untreated lattice, so a modified layer can be strained. Energies have no zero-point, thermal or spin–orbit terms, and none is a barrier."], "members": [{"member": "3.9 per nm², or 1/2 for each (1×1) cell of the unreconstructed face", "note": "Bonds cut: 3 Si–Si, 1 Si–H and 4 Si–Br. It had none of its 4 ligands, and took 4 from other atoms.", "r²SCAN+rVV10": 4.7, "RPBE": 3.17, "rev-vdW-DF2": 4.43, "HSE06": 4.16}, {"member": "5.9 per nm², or 3/4 for each (1×1) cell of the unreconstructed face", "note": "Bonds cut: 1 Si–Si, 1 Si–H and 2 Si–Br. It had 2 of its 4 ligands, and took 2 from other atoms.", "r²SCAN+rVV10": 2.97, "RPBE": 1.4, "rev-vdW-DF2": 3.05, "HSE06": 2.15}, {"member": "7.8 per nm², or 1 for each (1×1) cell of the unreconstructed face", "note": "Bonds cut: 1 Si–Si and 1 Si–Br. It had 3 of its 4 ligands, and took 1 from other atoms.", "r²SCAN+rVV10": 1.45, "RPBE": -0.38, "rev-vdW-DF2": 1.39, "HSE06": 0.45}], "agreement": {"margin": 0.03, "all methods": {"on_each_member's_sign": {"agree": 2, "disagree": 1}, "on_each_pair's_order": {"agree": 3, "disagree": 0}}, "RPBE against r²SCAN+rVV10": {"on_each_member's_sign": {"agree": 2, "disagree": 1}, "on_each_pair's_order": {"agree": 3, "disagree": 0}, "mean_difference": -1.64, "mean_absolute_difference_as_percent_of_the_mean_size": 54.1, "mean_absolute_difference_in_changes_between_members_as_percent_of_their_mean_size": 9.2}, "rev-vdW-DF2 against r²SCAN+rVV10": {"on_each_member's_sign": {"agree": 3, "disagree": 0}, "on_each_pair's_order": {"agree": 3, "disagree": 0}, "mean_difference": -0.0833, "mean_absolute_difference_as_percent_of_the_mean_size": 4.5, "mean_absolute_difference_in_changes_between_members_as_percent_of_their_mean_size": 10.8}, "HSE06 against r²SCAN+rVV10": {"on_each_member's_sign": {"agree": 3, "disagree": 0}, "on_each_pair's_order": {"agree": 3, "disagree": 0}, "mean_difference": -0.787, "mean_absolute_difference_as_percent_of_the_mean_size": 25.9, "mean_absolute_difference_in_changes_between_members_as_percent_of_their_mean_size": 14.2}}}]}